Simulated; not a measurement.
{"material": "amorphous SiO₂/largely crystalline HfO₂ with an oxide layer of 75% Ca and 25% Ra", "family": "dipole layers between amorphous silica and largely crystalline hafnia", "design": {"dopant": "Ca", "codopant": "Ra", "share": 25}, "added_cations_1e14_per_cm2": {"Ca": 5.44, "Ra": 1.81}, "method": "Learned potentials made this structure. NEP89 quenched the two films, and PET-MAD relaxed them, and then, with every mass set to 25 u, melted the middle of the stack at 5000 K, held it at 3200 K for 4.5 ps, cooled it to 1400 K in 9 ps and then to 100 K, and relaxed it. r²SCAN at 500 eV (PAW, Γ point, dipole correction) then relaxed it for up to 12 steps, towards 0.12 eV/Å. Atoms tagged 0 stayed where the potentials put them, and those tagged 2 moved as one body. The undoped stacks' and crystalline oxides' values were calculated beforehand in the DFT code, with the same PAW files. A threshold shift is the vacuum step of a blank, which is the same stack with a layer of HfO₂, less this stack's.", "check_against_measurements": "This method missed its check: for six elements, differences between mean shifts were 0.32 V off, where 0.25 was allowed and predicting no change gives 0.44. That supports a large change's direction, and not its size. The other quantities are unchecked. No measured shift was compared for Ca. No measured shift was compared for Ra.", "limits": "There is no silicon channel, gate metal or fixed charge, and the layer was put at the interface by hand. The potentials have no explicit long-range electrostatics. PET-MAD's energies favour large dipoles more than r²SCAN's do, so it probably exaggerates differences between layers. The slab's free faces can set its gap. The melt's height is fixed by an assumed volume for each oxide, which the added thickness mostly repeats.", "note": "This is one small glass. Its step scatters from glass to glass by 0.6 to 1.2 V, depending on the layer, so only the mean of many is a prediction. A state's shares are as the DFT code divides it among the atoms, and another division would give other shares.", "zero_of_the_shifts": "The blank only adds HfO₂ to HfO₂, which should shift nothing, yet its vacuum step lies 0.26 ± 0.05 V from that of the stack with no layer, for an unknown cause. So the zero of these shifts is unsure by about that much, and those from the blank were mostly more negative than the measured ones.", "threshold_shift_of_all_cells_V": {"mean": -1.107, "standard_error": 0.083, "cells": 127, "mean_from_the_stack_with_no_layer": -0.846}, "r2SCAN": {"vacuum_step_hafnia_less_silica_eV": 1.274, "slab_gap_eV": 2.896, "highest_filled_state_shares": {"O": 0.95, "Si": 0.0, "Hf": 0.05, "Ca": 0.0, "Ra": 0.0}, "lowest_empty_state_shares": {"O": 0.67, "Si": 0.27, "Hf": 0.01, "Ca": 0.04, "Ra": 0.01}, "threshold_shift_V": -3.114, "largest_force_left_eV_per_angstrom": 0.182, "dopants": {"Ca": {"effective_coordination_number": 5.23, "oxygen_bond_angstrom": 2.361, "share_of_its_oxygens_on_Si": 0.54, "share_of_its_oxygens_on_Hf": 0.54}, "Ra": {"effective_coordination_number": 5.94, "oxygen_bond_angstrom": 2.759, "share_of_its_oxygens_on_Si": 0.64, "share_of_its_oxygens_on_Hf": 0.36}}, "Si_O_Si_bridges": 44, "oxygens_on_one_Si": 9, "O_O_bonds": 0}, "structure_from_the_learned_potentials": {"cell_angstrom": [10.5, 10.5, 29.0], "elements": "O Si O Si O O Si Si O Si O Si O O O O Si O O O O Si Si O O O Si O O O O O Si O O O O Si O O O O Si O O Si Si Si O O O Si O O Si O O O O O O Si Si O O O O O Si Si Si Si O Hf O O Hf O O O Hf Hf O O O Hf O Hf O Hf O O Hf O O O O Hf O O O O O Hf Hf O O Hf Hf O O Hf Hf O Hf O O Hf O O O O O O O O Hf O Hf O Hf O O O O O O Hf O O O Hf Hf Hf O Ca Ca Ca O O O Ca O O Ca Ra O Ra Ca O", "tags": "0011100001111100010101111001100101010111011010111111001101100000000000111122222221121211112122221211111121212222222221211112222111221212111121111111111111111111", "positions_angstrom": [[10.264, 2.8, 5.366], [2.263, 7.018, 6.91], [2.139, 4.7, 12.662], [7.102, 2.558, 12.582], [4.009, 8.215, 10.672], [3.798, 2.827, 8.155], [10.419, 5.594, 7.406], [8.931, 3.667, 5.875], [3.517, 6.931, 5.907], [4.079, 8.732, 12.278], [6.549, 2.46, 8.989], [3.441, 2.964, 9.723], [7.176, 3.665, 11.346], [2.984, 8.092, 13.225], [2.628, 7.058, 8.491], [5.298, 7.05, 7.731], [6.586, 6.3, 8.323], [7.364, 3.376, 13.94], [7.691, 7.498, 8.388], [6.343, 5.357, 9.664], [1.378, 5.684, 6.727], [8.941, 1.16, 10.727], [4.341, 1.294, 11.718], [9.289, 2.556, 9.93], [10.398, 0.402, 10.827], [4.754, 1.205, 6.214], [3.985, 2.627, 6.551], [7.837, 0.403, 9.832], [0.81, 2.512, 13.264], [5.816, 10.239, 8.184], [1.142, 0.468, 5.996], [3.408, 2.213, 13.005], [9.658, 3.0, 8.436], [3.778, 10.36, 12.329], [2.437, 2.69, 6.002], [1.969, 6.479, 10.896], [10.167, 6.987, 8.182], [6.272, 3.729, 9.994], [2.528, 4.235, 10.109], [5.299, 0.665, 10.493], [7.506, 3.908, 5.088], [1.562, 8.881, 10.544], [6.339, 0.814, 9.315], [3.308, 9.922, 7.306], [8.051, 5.19, 15.737], [5.055, 7.336, 6.144], [0.377, 9.679, 9.82], [9.043, 7.433, 9.285], [4.796, 3.407, 10.512], [8.188, 5.76, 13.103], [9.491, 8.921, 9.664], [2.951, 5.266, 11.352], [1.452, 8.335, 6.402], [1.031, 9.946, 8.403], [2.591, 7.698, 10.032], [3.05, 1.668, 10.596], [5.306, 8.948, 5.92], [4.373, 5.7, 11.862], [5.609, 8.523, 12.885], [5.923, 6.235, 5.278], [10.247, 4.506, 8.588], [1.723, 9.815, 6.981], [6.281, 4.722, 5.85], [6.855, 5.044, 7.339], [4.933, 3.802, 5.922], [8.547, 2.899, 7.257], [9.44, 5.187, 6.185], [0.447, 2.175, 7.851], [0.943, 2.064, 6.281], [4.836, 10.209, 6.879], [2.187, 3.276, 13.481], [7.398, 5.061, 14.302], [0.63, 5.157, 20.284], [3.94, 1.925, 15.229], [0.604, 6.301, 23.848], [0.598, 8.743, 23.91], [9.353, 2.355, 23.487], [2.349, 6.35, 21.889], [4.099, 6.3, 23.846], [2.35, 1.103, 21.905], [2.349, 7.596, 23.478], [0.632, 3.898, 18.68], [4.716, 8.038, 15.866], [9.35, 9.075, 22.096], [4.068, 10.466, 20.232], [5.852, 2.355, 23.487], [6.012, 0.091, 18.078], [5.883, 1.081, 19.807], [9.605, 5.125, 18.229], [2.35, 6.602, 19.714], [5.847, 6.354, 21.889], [5.711, 1.797, 12.594], [0.602, 4.937, 22.371], [2.35, 3.821, 22.09], [7.601, 8.743, 23.912], [0.601, 3.499, 23.906], [7.667, 10.253, 20.163], [9.35, 7.599, 23.48], [4.296, 2.392, 19.591], [6.493, 7.783, 18.572], [0.56, 10.425, 20.29], [9.204, 7.974, 18.538], [2.197, 2.609, 18.071], [9.414, 6.355, 19.744], [4.1, 10.189, 22.388], [0.605, 7.647, 20.23], [9.353, 6.351, 21.893], [5.874, 9.215, 14.897], [7.602, 10.191, 22.39], [5.852, 3.825, 22.092], [7.602, 1.057, 23.864], [2.351, 2.352, 23.488], [0.6, 10.189, 22.388], [9.354, 3.821, 22.088], [7.604, 4.937, 22.369], [0.604, 1.056, 23.864], [4.098, 8.741, 23.908], [9.392, 1.331, 19.714], [4.102, 1.055, 23.863], [7.408, 8.927, 16.108], [4.046, 5.06, 20.21], [7.584, 5.545, 20.218], [2.002, 7.87, 18.118], [5.852, 9.079, 22.1], [7.604, 3.5, 23.902], [5.851, 1.107, 21.905], [5.85, 7.597, 23.478], [8.375, 1.566, 12.193], [7.667, 9.357, 18.16], [0.621, 2.443, 20.128], [4.1, 4.937, 22.371], [2.349, 9.076, 22.097], [5.542, 5.187, 18.051], [9.351, 1.102, 21.907], [4.091, 7.59, 19.776], [7.599, 6.302, 23.842], [2.35, 0.808, 15.214], [2.405, 1.251, 19.746], [9.513, 10.463, 18.08], [2.297, 5.147, 18.22], [4.1, 3.498, 23.904], [3.92, 3.914, 18.336], [0.525, 9.021, 18.802], [5.694, 6.344, 19.76], [2.026, 10.476, 18.228], [0.821, 1.185, 16.789], [6.556, 6.663, 16.589], [3.758, 6.279, 14.351], [5.911, 5.713, 14.361], [4.692, 2.893, 16.757], [5.369, 0.564, 15.076], [1.667, 0.372, 13.089], [7.559, 2.26, 19.607], [9.86, 2.475, 17.932], [4.002, 9.082, 18.112], [7.482, 3.182, 17.15], [2.799, 3.719, 14.901], [10.038, 4.763, 11.737], [6.504, 6.55, 11.874], [8.736, 6.581, 10.566]]}, "structure_after_r2SCAN": {"cell_angstrom": [10.5, 10.5, 29.0], "elements": "O Si O Si O O Si Si O Si O Si O O O O Si O O O O Si Si O O O Si O O O O O Si O O O O Si O O O O Si O O Si Si Si O O O Si O O Si O O O O O O Si Si O O O O O Si Si Si Si O Hf O O Hf O O O Hf Hf O O O Hf O Hf O Hf O O Hf O O O O Hf O O O O O Hf Hf O O Hf Hf O O Hf Hf O Hf O O Hf O O O O O O O O Hf O Hf O Hf O O O O O O Hf O O O Hf Hf Hf O Ca Ca Ca O O O Ca O O Ca Ra O Ra Ca O", "tags": "0011100001111100010101111001100101010111011010111111001101100000000000111122222221121211112122221211111121212222222221211112222111221212111121111111111111111111", "positions_angstrom": [[10.264, 2.8, 5.366], [2.263, 7.018, 6.91], [2.124, 4.43, 12.749], [7.084, 2.349, 12.554], [4.05, 7.942, 10.71], [3.798, 2.827, 8.155], [10.419, 5.594, 7.406], [8.931, 3.667, 5.875], [3.517, 6.931, 5.907], [4.144, 8.419, 12.329], [6.549, 2.418, 8.954], [3.47, 2.742, 9.726], [7.108, 3.54, 11.369], [2.934, 7.902, 13.212], [2.628, 7.058, 8.491], [5.298, 7.05, 7.731], [6.586, 6.3, 8.323], [7.569, 3.068, 13.889], [7.691, 7.498, 8.388], [6.306, 5.286, 9.637], [1.378, 5.684, 6.727], [8.994, 1.061, 10.605], [4.429, 1.029, 11.674], [9.315, 2.526, 9.925], [10.457, 0.341, 10.753], [4.754, 1.205, 6.214], [3.985, 2.627, 6.551], [8.013, 0.356, 9.532], [0.865, 2.206, 13.433], [5.816, 10.239, 8.184], [1.142, 0.468, 5.996], [3.267, 1.832, 12.675], [9.658, 3.0, 8.436], [3.988, 10.059, 12.272], [2.437, 2.69, 6.002], [1.969, 6.228, 10.847], [10.167, 6.987, 8.182], [6.241, 3.663, 9.988], [2.431, 3.853, 10.259], [5.699, 0.589, 10.658], [7.506, 3.908, 5.088], [1.612, 8.741, 10.532], [6.455, 0.77, 9.283], [3.308, 9.922, 7.306], [7.939, 4.66, 15.912], [5.055, 7.336, 6.144], [0.425, 9.56, 9.824], [9.032, 7.318, 9.329], [4.781, 3.297, 10.5], [8.293, 5.555, 13.323], [9.55, 8.753, 9.829], [2.887, 4.992, 11.402], [1.452, 8.335, 6.402], [1.031, 9.946, 8.403], [2.612, 7.51, 10.084], [3.351, 1.263, 10.312], [5.306, 8.948, 5.92], [4.31, 5.455, 11.888], [5.599, 8.031, 12.994], [5.923, 6.235, 5.278], [10.247, 4.506, 8.588], [1.723, 9.815, 6.981], [6.281, 4.722, 5.85], [6.855, 5.044, 7.339], [4.933, 3.802, 5.922], [8.547, 2.899, 7.257], [9.44, 5.187, 6.185], [0.447, 2.175, 7.851], [0.943, 2.064, 6.281], [4.836, 10.209, 6.879], [2.284, 2.92, 13.48], [7.479, 4.696, 14.408], [0.712, 3.998, 20.41], [4.275, 1.39, 15.048], [0.688, 5.115, 23.97], [0.683, 7.557, 24.031], [9.438, 1.169, 23.609], [2.434, 5.164, 22.011], [4.184, 5.114, 23.968], [2.435, -0.083, 22.027], [2.434, 6.41, 23.6], [0.749, 2.743, 18.81], [4.606, 7.366, 15.929], [9.435, 7.889, 22.218], [4.158, 9.335, 20.347], [5.937, 1.169, 23.609], [6.08, -1.008, 18.188], [6.02, -0.024, 19.922], [9.733, 3.979, 18.33], [2.419, 5.461, 19.855], [5.932, 5.168, 22.01], [5.623, 1.699, 12.783], [0.687, 3.752, 22.493], [2.435, 2.635, 22.212], [7.686, 7.557, 24.033], [0.686, 2.314, 24.028], [7.74, 9.113, 20.275], [9.435, 6.413, 23.602], [4.44, 1.261, 19.683], [6.495, 6.728, 18.714], [0.66, 9.258, 20.403], [9.242, 6.82, 18.694], [2.355, 1.49, 18.238], [9.495, 5.194, 19.868], [4.185, 9.004, 22.509], [0.672, 6.495, 20.35], [9.438, 5.165, 22.014], [5.911, 8.501, 15.079], [7.687, 9.005, 22.512], [5.937, 2.64, 22.214], [7.687, -0.128, 23.986], [2.436, 1.167, 23.609], [0.685, 9.004, 22.51], [9.439, 2.635, 22.21], [7.689, 3.751, 22.491], [0.689, -0.13, 23.986], [4.184, 7.555, 24.03], [9.5, 0.182, 19.803], [4.187, -0.131, 23.985], [7.399, 7.964, 16.22], [4.146, 3.91, 20.336], [7.665, 4.409, 20.316], [2.088, 6.74, 18.257], [5.937, 7.893, 22.222], [7.689, 2.314, 24.024], [5.936, -0.079, 22.027], [5.935, 6.411, 23.6], [8.283, 1.336, 12.025], [7.742, 8.248, 18.292], [0.711, 1.288, 20.254], [4.185, 3.751, 22.492], [2.434, 7.89, 22.218], [5.579, 4.168, 18.173], [9.436, -0.084, 22.028], [4.146, 6.449, 19.96], [7.684, 5.117, 23.964], [2.626, 0.372, 15.114], [2.521, 0.102, 19.888], [9.585, 9.297, 18.213], [2.388, 4.014, 18.354], [4.185, 2.312, 24.025], [4.03, 2.822, 18.487], [0.582, 7.868, 18.921], [5.775, 5.24, 19.907], [2.119, 9.358, 18.343], [1.168, 0.158, 16.864], [6.214, 5.777, 16.706], [3.757, 5.851, 14.276], [5.944, 5.255, 14.298], [4.796, 2.023, 16.757], [5.613, -0.098, 15.026], [1.814, -0.028, 13.108], [7.692, 1.128, 19.663], [10.052, 1.301, 17.98], [4.08, 8.011, 18.351], [7.74, 2.424, 17.289], [3.219, 3.287, 14.742], [10.04, 4.496, 11.892], [6.552, 6.145, 12.026], [8.707, 6.337, 10.511]]}, "run_times": ["melt and quench of 2 cells with the learned potential PET-MAD, 64 runs (160 atoms): 3,443 to 6,582 s each on 4 vCPUs (AMD EPYC, Intel Xeon).", "r²SCAN relaxation, 127 runs (160 atoms): 231 to 2,718 s each on 16 vCPUs (AMD EPYC, Intel Xeon).", "HSE06 single point, 4 runs (160 atoms): 812 to 946 s each on 16 vCPUs (Intel Xeon)."]}